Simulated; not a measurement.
{"formula": "Y3Pd3Ga8", "space_group": "C2/m", "property": "plasma frequency and Fermi velocity", "method": {"name": "r²SCAN", "program": "The DFT code and BoltzTraP2 26.3.1", "known_error": "In our tests on 28 metals, its plasma frequencies missed the measured ones by 13% in the median and were mostly too high, most of all in the magnets Fe and FeSn, at 1.7 and 2.6 times the measured."}, "notes": ["BoltzTraP2 interpolated the bands from 1690 irreducible k-points. The sums over the Fermi surface are at 300 K, without spin–orbit coupling. The plasma frequency is Drude's, unscreened. All electrons are taken to have one mean free path λ, which isn't calculated. Correlations that make electrons heavier are left out."], "values": {"plasma_frequency_eV": 3.3, "rms_fermi_velocity_1e5_m_per_s": 4.94, "resistivity_times_mean_free_path_1e-16_ohm_m2": 24.1, "lowest_plasma_frequency_eV": 2.51, "highest_plasma_frequency_eV": 4.27, "resistivity_times_mean_free_path_along_best_axis_1e-16_ohm_m2": 14.9, "resistivity_times_mean_free_path_along_worst_axis_1e-16_ohm_m2": 37.4}, "structure": {"cell": {"a": 15.606, "b": 4.283, "c": 9.379, "beta": 126.1}, "sites": [["Y", "2a", 0, 0, 0], ["Y", "4i", 0.294, 0, 0.2938], ["Pd", "2c", 0, 0, 0.5], ["Pd", "4i", 0.3513, 0, 0.9912], ["Ga", "4i", 0.1413, 0, 0.428], ["Ga", "4i", 0.1481, 0, 0.8668], ["Ga", "4i", 0.3447, 0, 0.7165], ["Ga", "4i", 0.4985, 0, 0.3208]], "relaxed_in": "r²SCAN", "starting_structure": "a calculated one from the Alexandria database"}, "ground_state": {"method": "r²SCAN", "program": "dft", "energy_above_hull_meV_per_atom": 32, "magnetic_order": "none"}, "notes_on_the_results": {"notes": ["The plasma frequency is 4.27 eV along b, 2.84 at 14° from a and 2.51 at 14° from the normal to the ab plane, with a root mean square of 3.30. On their own k-mesh, these sums have 0.31 states per eV and atom at the Fermi level.", "The resistivity times λ is 14.9 × 10⁻¹⁶ Ω m² along b, 32.5 at 14° from a and 37.4 at 14° from the normal to the ab plane, with a harmonic mean of 24.1.", "The remaining notes are on the crystal's structure and ground state.", "Another structure of this formula, one from Alexandria in space group Immm, lies 32 meV per atom below the crystal."]}, "run_times": {"this_property": ["r²SCAN single point with band energies, 8 runs (14 atoms, 200 k-points): from 9 s (bands at 85 k-points) to 51 s (bands at 845 k-points) on 16 vCPUs, summing to 3.0 min.", "BoltzTraP2, band interpolation and Boltzmann transport, 4 runs (14 atoms, 6 bands): from 3 s (85 irreducible k-points) to 13 s (1,690 irreducible k-points) on 4 vCPUs (AMD EPYC), summing to 23 s.", "Together these used 50 vCPU-minutes."]}}